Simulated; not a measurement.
{"formula": "Cu3TaTe4", "space_group": "P-43m", "property": "point defect", "of": {"defect": "Mg on Cu's site"}, "method": {"name": "r²SCAN+rVV10 supercell at one k-point, searched from several starting structures in PBEsol, corrected for its size, and set against HSE06's band edges", "program": "VASP 6.6.1, with our DFT code for the band edges and the permittivity, our DFT code for the search for higher spins, and pydefect 0.10.1 for the correction", "known_error": "Twenty donors' levels were 0.15 eV from measured ones on average, but the seven deeper than 0.1 eV were 0.4 off and the worst 1.4; formation energies were 0.5 eV off for Schottky and Frenkel pairs, nearly all in halides, and a like calculation of neutral oxygen vacancies was 0.8 eV off."}, "notes": ["Charges from +1 to −1 were calculated, in a supercell of 48 atoms whose images lie 10.2 Å apart. There, at one mean-value k-point, away from Γ, VASP relaxed ten defect structures with PBEsol, and then, with r²SCAN+rVV10, the best at each charge that the defect held. A relaxation stops, often at its first step in the second functional, once it is predicted to gain under 4 meV more in the first or 8 meV in the second, and that gain is counted. One that runs out of steps may have up to 50 meV left. The size correction (after Kumagai and Oba) uses a static permittivity of 9.2.", "Only the nearest neighbours are listed, so longer bonds may be left out.", "The remaining notes are on the crystal's structure and ground state.", "r²SCAN+rVV10 puts Cu's and Ag's filled d levels too high, so such a compound's gap is typically 0.6 to 1.1 eV too narrow, and can close."], "caution": "Some of these results are doubtful; see the notes after them.", "values": {"host_band_gap_eV": 1.72, "stable_charges": [1, 0], "further_charges_may_be_stable": true, "transition_levels": [{"charges": "+1/0", "above_valence_band_eV": 1.21, "below_conduction_band_eV": 0.51}], "formation_energy_with_fermi_level_at_valence_band_top_eV": {"+1": 0.38, "0": 1.58}, "formation_energy_with_fermi_level_in_mid_gap_eV": 1.23, "growth_for_these_energies": {"favours_the_defect": "most", "chemical_potentials_from_elements_at_0_K_eV": {"Mg": -1.53, "Cu": 0.0}, "in_equilibrium_with": ["elemental Cu", "solid MgTe from the Materials Project", "solid Ta₂Te₃ from the Materials Project"]}, "unpaired_electrons": {"+1": 0, "0": 1}, "capture_of_a_carrier": {"charge_before": 0, "captures": "hole", "zero_phonon_line_eV": 1.21, "relaxation_energy_eV": 0.04, "mean_phonon_energy_meV": null, "huang_rhys_factor": null, "classical_barrier_to_nonradiative_capture_eV": null, "emission_peak_if_radiative_eV": 1.17, "emission_width_at_300_K_eV": 0.1}}, "structure": {"cell": {"a": 5.903}, "sites": [["Cu", "3c", 0, 0.5, 0.5], ["Ta", "1b", 0.5, 0.5, 0.5], ["Te", "4e", 0.2409, 0.2409, 0.2409]], "relaxed_in": "r²SCAN+rVV10", "starting_structure": "a calculated one from the Materials Project"}, "ground_state": {"method": "r²SCAN+rVV10", "program": "our DFT code", "energy_above_hull_meV_per_atom": 0, "magnetic_order": "none"}, "notes_on_the_results": {"notes": ["Aligned by the mean electrostatic potential, HSE06's valence-band top lies 0.35 eV below r²SCAN+rVV10's, and its conduction-band bottom 0.12 eV above r²SCAN+rVV10's, whose gap is 1.25 eV with the supercell's settings. These values leave out spin–orbit coupling, which narrows the ground state's gap by 0.09 eV. Unless it is said below, a deep level stays put while those edges move, so its depth changes by that edge's shift.", "At a charge of +1, it has 4 Te at 2.74 Å and 2 Ta at 3.12 Å, where Cu had 4 Te at 2.59 Å and 2 Ta at 2.95 Å. At a charge of 0, with one unpaired electron and 74% of the atoms' spin on two Ta, it has 4 Te at 2.75 Å and 2 Ta at 3.10 Å, where Cu had 4 Te at 2.59 Å and 2 Ta at 2.95 Å.", "Where a closed shell's last filled and first empty orbitals lay close in energy and were at least partly localised, our DFT code relaxed it in r²SCAN+rVV10 both without spin and as a triplet. For the charge of −1, where they lay 0.14 eV apart, the triplet was then relaxed in VASP too, and there it lies 0.16 eV lower than the closed shell once the spread carriers have moved with the band edges (0.04 eV lower before), and so takes its place. No state with opposed spins and no net moment was sought.", "At a charge of 0 the defect can capture a hole from the valence-band top, which frees 1.21 eV. The atoms then move, by 1.2 amu^½ Å in mass-weighted distance, and give 0.04 eV to phonons, so the emission peaks at 1.17 eV. They relax too little within the cell for the phonons' energy to be told from noise, but by a classical estimate the band is 0.10 eV wide at half its height at 300 K. As it came, that energy is 19 meV, for a Huang–Rhys factor of 1.9, which is only for information. The two states' parabolas cross 9.6 eV up, which is the classical barrier to capture without light. Any error in HSE06's gap passes into these energies. With so little relaxation the barrier can't be told from noise either. In our tests in GaN, this method's emission peaks were 0.15 to 0.9 eV too low.", "At a charge of −1 the extra electrons spread widely from each of the search's usual starting structures that settled in PBEsol, whose conduction band lies too low. So four distorted starting structures were relaxed again at a k-point where that band lies 0.23 eV higher. None gave a settled structure with those electrons localised in the gap. The triplet at that charge comes from a separate test. A DX centre isn't ruled out.", "These further numbers aren't settled. A state at a charge of −1 isn't counted, since a carrier is too loosely held for this method to be trusted on its energy. If it is counted, then by r²SCAN+rVV10's own states, at +1, 0 and −1, (0/−1) lies 0.01 eV below the conduction-band bottom. A carrier in a wide orbital is counted from its band edge there, and moves with it from r²SCAN to HSE06. The energy of so spread an electron depends on the cell. At its one k-point, the perfect crystal's lowest empty level lies 0.08 eV above the conduction-band bottom."]}, "run_times": {"this_property": ["Our DFT code, r²SCAN single point, 2 runs (8 atoms): 6 s (54 k-points) and 14 s (256 k-points) on 4 vCPUs.", "Our DFT code, r²SCAN single point with band energies, 3 runs (8 atoms): from 7 s (5×5×5 k-mesh, bands at 4 k-points) to 19 s (54 k-points, bands at 29 k-points) on 4 vCPUs, summing to 38 s.", "Our DFT code, HSE06 single point with band energies (8 atoms, 5×5×5 k-mesh, bands at 6 k-points): 1.9 min on 16 vCPUs (Intel Xeon).", "Our DFT code, r²SCAN DFPT Γ-point phonons, permittivity and Born charges with their ground state (8 atoms, 5×5×5 k-mesh, further k-points of its own for the field's response): 22 s on 16 vCPUs (AMD EPYC).", "pydefect, finite-size charge corrections, 14 runs: 2 to 3 s each on 4 vCPUs, summing to 33 s.", "Our DFT code, r²SCAN+rVV10 relaxation of a supercell's atoms, to compare its spins, 2 runs (48 atoms, 1 k-point, 2 steps): 76 s and 2.7 min (spin-polarised) on 4 vCPUs (Intel Xeon).", "Its runs, timed or not, include those on the perfect crystal, and any on an element, but not those behind its hull of competing phases."]}}